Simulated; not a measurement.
{"formula": "Ca5Ag2Au", "space_group": "I4/mcm", "property": "optical response and colour of a metal", "method": {"name": "r²SCAN", "program": "dft", "known_error": "In our tests on 21 metals, its reflectance near 633 nm missed the measured one by 4 percentage points in the median, but by 19 to 28 in copper, TiN and AuAl₂, and in an earlier test by 38 in VN."}, "notes": ["The spectrum is that of independent particles, without local fields or spin–orbit coupling. The free electrons' damping isn't calculated, but taken as 0.1 eV. The transitions between bands are smeared by 0.1 eV, and their lifetimes, which would smooth peaks and dips, are left out.", "A reflectance is a flat surface's at normal incidence, and the colour is that of its mirror reflection in daylight. They and ε are means over polarisations. The film is free-standing and has that mean ε, and the sunlight is AM1.5G. The sphere is far smaller than the wavelength, and a value for a range is a mean over photon energy.", "r²SCAN puts the filled d bands of Ag too high, so any transitions from them begin too low, in a true metal by some tenths of an eV.", "The lowest plasmon is taken as the first energy at which ε₁ rises through zero with an ε₂ under 2, or under 5 if that zero is sharp. The strongest peak of energy loss can lie far higher."], "values": {"unscreened_plasma_energy_of_free_electrons_eV": 3.23, "least_unscreened_plasma_energy_over_polarisations_eV": 2.99, "polarisation_of_plasmon_and_onset": "across c", "lowest_plasmon_eV": 4.01, "interband_onset_eV": null, "width_of_clear_window_above_plasmon_eV": 0.0, "reflectance_percent": {"450 nm": 64, "550 nm": 70, "633 nm": 73, "650 nm": 73}, "permittivity_at_633_nm": {"ε1": -11, "ε2": 8.1}, "interband_ε2": {"0.5 eV": 73, "0.75 eV": 51, "1 eV": 37, "1.25 eV": 22, "1.5 eV": 14, "2 eV": 7.3, "3 eV": 2.9, "5 eV": 3.7}, "plasmonic_quality_−ε1/ε2_at_633_nm": 1.4, "colour_CIELAB": {"L*": 87, "a*": 2, "b*": 5, "C*": 6}, "sunlight_absorbed_by_an_opaque_piece_percent": 28, "daylight_through_a_10_nm_film_percent": 49, "width_of_hyperbolic_range_eV": 0.0, "absorption_of_a_small_sphere_in_water_um2_per_um3": {"400 to 700 nm": 49, "700 to 1350 nm": 4.8}, "mean_interband_ε2_from_800_to_2500_nm": 37}, "structure": {"cell": {"a": 7.815, "c": 15.024}, "sites": [["Ca", "4c", 0, 0, 0], ["Ca", "16l", 0.1719, 0.6719, 0.1479], ["Ag", "8h", 0.3756, 0.8756, 0], ["Au", "4a", 0, 0, 0.25]], "relaxed_in": "r²SCAN", "starting_structure": "a calculated one from the Alexandria database"}, "ground_state": {"method": "r²SCAN", "program": "dft", "energy_above_hull_meV_per_atom": 16, "magnetic_order": "none"}, "notes_on_the_results": {"notes": ["The free electrons' plasma energy is 3.23 eV (3.3 across c and 3.0 along c). The plasmon is given for light polarised across c, where the crystal conducts best. With the transitions between bands, the lowest plasmon lies at 4.01 eV, where that polarisation's ε₁ rises through zero and ε₂, with the free electrons' part, is 1.5. By axis, the lowest plasmons are: 4.01 eV across c and 3.96 eV along c.", "Up to 8 eV, the mean ε₂ of the transitions between bands has a local peak of 4.4 at 5.7 eV. For light polarised across c, the ε₂ of the transitions between bands is already over 1 at 0.3 eV, the lowest energy that is looked at, so no onset is given. It is over 1 at the plasmon, so no clear window, in which it would stay under 1, opens there.", "At 633 nm, depending on the polarisation, it reflects 74% across c and 72% along c, a contrast of 2 points.", "Between 0.5 and 5 eV, a small sphere of it in water absorbs with its most prominent peak at 3.25 eV, where its cross-section for each volume is 149 μm² per μm³ and ε is −3.1 + 2.2i for the polarisation that absorbs most. The sphere's plasmon needs ε₁ near −3.5 and a small ε₂.", "From 5.73 eV to 6.09 eV, ε₁ is negative for one polarisation and positive for another. But to count as hyperbolic it has to be larger in size than ε₂ in both, and no such range is 0.05 eV wide. Within that stretch it comes nearest at 5.80 eV, where ε is −0.52 + 4.6i across c and 0.36 + 3.5i along c."]}, "run_times": {"this_property": ["r²SCAN single point with independent-particle optics (16 atoms, 147 k-points, 284 bands, k·p interpolation between the k-points): 6.1 min on 4 vCPUs (Intel Xeon)."]}}